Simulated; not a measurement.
{"formula": "ScPd8Sn2", "space_group": "Immm", "property": "electric field gradients and quadrupole couplings", "method": {"name": "r²SCAN", "program": "our DFT code", "known_error": "In our tests on 74 crystals, 83 quadrupole couplings of various elements lay typically 10% from the measured ones, and within 25% four times in five, though small ones can be far off."}, "notes": ["The gradients are for atoms at rest. Vzz is the tensor's principal value of largest size. A coupling is the size of eQVzz/h, for the isotope's tabulated quadrupole moment Q (Stone, IAEA, INDC(NDS)-0833, 2021). A site's number counts its element's sites in the structure's order.", "Spin–orbit coupling is left out, which can move the gradients at and beside Sn. In our tests it moved some heavy elements' by next to nothing, and Bi's in Bi₂Se₃ by over half."], "caution": "Some of these results are doubtful; see the notes after them.", "structure": {"cell": {"a": 4.058, "b": 7.387, "c": 12.298}, "sites": [["Sc", "2a", 0, 0, 0], ["Pd", "4h", 0, 0.2191, 0.5], ["Pd", "4j", 0.5, 0, 0.1513], ["Pd", "8l", 0, 0.2636, 0.1647], ["Sn", "4i", 0, 0, 0.3244]], "relaxed_in": "r²SCAN", "starting_structure": "a calculated one from the Alexandria database"}, "values": {"sites": {"Sc": {"Vzz_1e21_V_per_m2": -0.2, "asymmetry": 0.95, "Vzz_axis": "along a", "isotope": "45Sc", "quadrupole_coupling_size_MHz": 1.09, "highest_NQR_line_MHz": 0.21}, "Pd1": {"Vzz_1e21_V_per_m2": -4.99, "asymmetry": 0.71, "isotope": "105Pd", "quadrupole_coupling_size_MHz": 79.6, "highest_NQR_line_MHz": 22.1}, "Pd2": {"Vzz_1e21_V_per_m2": -6.89, "asymmetry": 0.06, "isotope": "105Pd", "quadrupole_coupling_size_MHz": 110, "highest_NQR_line_MHz": 33.0}, "Pd3": {"Vzz_1e21_V_per_m2": 4.43, "asymmetry": 0.46, "isotope": "105Pd", "quadrupole_coupling_size_MHz": 70.7, "highest_NQR_line_MHz": 20.4}, "Sn": {"Vzz_1e21_V_per_m2": 4.3, "asymmetry": 0.99}}}, "ground_state": {"method": "r²SCAN", "program": "our DFT code", "energy_above_hull_meV_per_atom": 34, "magnetic_order": "none"}, "notes_on_the_results": {"notes": ["The gradient at Pd1, Pd2 and Pd3 is what is left of large parts that cancel. In our repeats of gradients over 0.3 × 10²¹ V/m² that passed our other checks, our DFT code's and VASP's sizes differed by over a quarter at 3 of 36 sites of Pd and 12 of 55 of Pt.", "At Pd1, Pd2, Pd3 and Sn, a coarser mesh of k-points may change the gradient by up to a quarter, or by 0.04 × 10²¹ V/m² where it is small.", "Where the asymmetry is near 1, Vzz's sign and axis say little."]}, "run_times": {"this_property": ["Our DFT code, r²SCAN single point with electric field gradients (11 atoms, 1,080 k-points): 10 s on 16 vCPUs (AMD EPYC).", "Our DFT code, r²SCAN single point with electric field gradients (11 atoms, 480 k-points): 30 s on 4 vCPUs (AMD EPYC).", "Together these used 4.7 vCPU-minutes."]}}